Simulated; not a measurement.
{"material": "ScPd on GaN(10-10)", "family": "contacts to nitride semiconductors", "design": {"semiconductor": "GaN", "face": "(10-10)", "contact": "ScPd"}, "name": "ScPd on GaN(10-10)", "semiconductor": "GaN", "semiconductor_face": "(10-10)", "contact": "ScPd", "contact_structure": "relaxed from COD 1523179", "contact_space_group": "Pm-3m", "spin": "none, so any magnetic order is left out", "terminating_element": null, "segregated_element": null, "method": "Periodic cells of alternating semiconductor and contact, each with two interfaces and its own orientation of the contact, which takes the strain. The learned potential PET-MAD chose each cell's endings and arrangement. Our DFT code then relaxed all but the semiconductor's middle in r²SCAN (PAW, 480 eV). A barrier joins r²SCAN's Fermi level to the bulk's HSE06 band edges through the electrostatic potential in that middle, with spin–orbit coupling in the valence edge. It and the interface energy are means of the cell's two interfaces. The interface energy is against the bulk semiconductor and the strained contact, whose strain energy is the learned potential's, at the chemical potentials given, which are in the middle of any range that is left free, and against the pure element for any added atoms. That with no reservoir has each cell at the potentials that favour it least, of those that the two crystals allow. A relaxation has settled once its forces are under 0.12 eV/Å and the next step promises under 0.03 eV, or once they are under 0.35 eV/Å and two steps have gained under 0.03 eV.", "check_against_measurements": {"summary": "This method failed its comparison with measurements on such contacts. Against published electron barriers of 13 contacts on GaN and AlN, it was 1.16 eV off (root mean square), though studies of n-type and p-type layers differ by more than that among themselves. Within one study, the difference between two contacts was 1.00 eV off, which is worse than the 0.42 eV of predicting none. AlGaN₂, BN, most compounds and interface energies are unchecked. That comparison came before the search was made to favour stoichiometric faces, and a rerun of most of its cases was still worse than predicting none. The calculated gaps of GaN and AlN are 3.15 and 5.61 eV, against a measured 3.43 (Liu et al., MRS Proceedings) and 6.02 (Physical Review B 82, 075208, 2010). So these values are this method's, and aren't known to be a real contact's.", "properties": {}}, "notes": ["every interface is clean and at 0 K; the search lets the outer 3 to 4 Å of each crystal mix, which for a reactive metal can take up most or all of the contact, as that may be only 11 Å thick", "the search is short and can miss the lowest arrangement, and the barriers have no image lowering or band bending", "the k-mesh is shifted to leave out the zone's centre, so states at a band's very edge aren't sampled; a negative barrier means that the Fermi level lies in the band, and its size is rough", "VASP supplied the band edges' small steps from the k-mesh to the true extrema, and the spin–orbit shift", "in choosing the cells, any more or less N than a stoichiometric face has was priced at whichever end of the semiconductor's range of chemical potentials favours it least"], "caution": "Some of these results are doubtful; see the notes after them.", "electron_barrier_eV": 0.58, "hole_barrier_eV": 2.57, "hse06_band_gap_eV": 3.15, "interface_energy_J_per_m2": -0.5, "interface_energy_with_no_reservoir_J_per_m2": 0.65, "values_are": "means over the cells", "cells_without_a_result": 0, "barrier_standard_error_eV": 0.27, "barrier_standard_error_is": "from the 0.27 eV by which such a contact's cells usually scatter", "chemical_potentials_against_the_elements_eV": {"Ga": -0.65, "N": -0.65, "Sc": -0.93, "Pd": -0.93}, "cells": [{"contact_face": "(100)", "contact_strains_percent": [5.1, -3.2], "area_angstrom2": 66.2, "formula": "Ga58N64Pd24Sc30", "electron_barrier_eV": 0.58, "hole_barrier_eV": 2.57, "interface_energy_J_per_m2": -0.5, "k_mesh": [4, 4, 1], "largest_force_eV_per_angstrom": 0.065, "relaxation_settled": true, "thickest_mixed_layer_angstrom": 0.9, "contact_atoms": 54, "contact_atoms_over_3.6_angstrom_from_the_semiconductors": 30, "structure_from_the_learned_potential": {"lattice_angstrom": [[6.377, 0.0, 0.0], [0.0, 10.388, 0.0], [-3.204, 2.929, 36.153]], "species": ["Sc", "Sc", "Sc", "Sc", "Sc", "Sc", "Pd", "Pd", "Pd", "Pd", "Pd", "Pd", "Sc", "Sc", "Sc", "Sc", "Sc", "Ga", "Ga", "N", "N", "N", "N", "Sc", "N", "N", "N", "N", "Ga", "Ga", "Ga", "Ga", "Ga", "Ga", "Ga", "N", "N", "N", "N", "N", "N", "N", "N", "Ga", "Ga", "Ga", "Ga", "Ga", "N", "Ga", "N", "Ga", "N", "Ga", "N", "Ga", "N", "Ga", "N", "Ga", "N", "Ga", "N", "Ga", "N", "Ga", "N", "Ga", "N", "Ga", "N", "Ga", "N", "Ga", "N", "Ga", "N", "Ga", "N", "Ga", "N", "Ga", "N", "Ga", "N", "Ga", "N", "Ga", "N", "Ga", "N", "Ga", "N", "Ga", "N", "Ga", "N", "Ga", "N", "Ga", "N", "Ga", "N", "Ga", "N", "Ga", "N", "Ga", "N", "Ga", "N", "Ga", "Ga", "Ga", "Ga", "N", "N", "N", "N", "N", "N", "N", "N", "Ga", "Ga", "Ga", "Ga", "Ga", "Ga", "Ga", "N", "N", "N", "N", "Sc", "N", "N", "Ga", "Ga", "N", "N", "Sc", "Sc", "Sc", "Sc", "Sc", "Pd", "Pd", "Pd", "Pd", "Pd", "Pd", "Sc", "Sc", "Sc", "Sc", "Sc", "Sc", "Pd", "Pd", "Pd", "Pd", "Pd", "Pd", "Sc", "Sc", "Sc", "Sc", "Sc", "Sc", "Pd", "Pd", "Pd", "Pd", "Pd", "Pd"], "cartesian_positions_angstrom": [[3.198, 3.378, -14.76], [3.197, 6.88, -14.885], [3.197, 0.003, -14.869], [6.385, 6.9, -14.886], [6.385, 0.074, -14.826], [6.386, 3.451, -14.263], [4.794, 8.669, -13.507], [1.594, 8.671, -13.505], [4.711, 1.336, -13.164], [1.673, 1.331, -13.158], [1.656, 5.508, -13.024], [4.734, 5.507, -13.022], [3.19, 3.307, -11.756], [6.389, 7.396, -11.661], [3.201, 7.385, -11.631], [4.774, 10.36, -10.471], [1.605, 10.359, -10.469], [1.601, 5.202, -10.29], [4.775, 5.202, -10.29], [1.754, 3.231, -10.256], [4.622, 3.232, -10.254], [1.588, 8.236, -10.204], [4.782, 8.237, -10.204], [0.001, 2.639, -9.368], [0.0, 0.532, -9.345], [3.19, 0.584, -9.278], [6.376, 5.772, -9.273], [3.187, 5.843, -9.249], [3.188, 2.542, -9.12], [-0.005, 7.744, -9.05], [3.184, 7.767, -9.031], [6.377, 10.412, -7.42], [3.189, 10.408, -7.384], [3.188, 5.176, -7.382], [6.377, 5.163, -7.36], [3.189, 3.222, -7.34], [6.377, 3.231, -7.349], [6.376, 8.438, -7.312], [3.188, 8.449, -7.293], [1.595, 5.834, -6.466], [4.78, 5.833, -6.465], [1.587, 0.634, -6.47], [4.789, 0.633, -6.469], [4.799, 2.593, -6.42], [1.578, 2.594, -6.42], [4.784, 7.782, -6.386], [1.591, 7.783, -6.386], [4.785, 0.009, -4.6], [4.783, 8.44, -4.592], [4.783, 5.19, -4.594], [4.78, 3.238, -4.603], [1.593, 0.009, -4.6], [1.593, 8.44, -4.591], [1.595, 5.19, -4.594], [1.596, 3.238, -4.602], [3.188, 7.792, -3.682], [3.188, 5.836, -3.682], [3.188, 2.599, -3.682], [3.188, 0.642, -3.682], [6.377, 7.792, -3.682], [6.377, 5.836, -3.682], [6.377, 2.599, -3.682], [6.377, 0.642, -3.682], [6.377, 0.002, -1.841], [6.377, 8.433, -1.841], [6.377, 5.196, -1.841], [6.377, 3.239, -1.841], [3.188, 0.002, -1.841], [3.188, 8.433, -1.841], [3.188, 5.196, -1.841], [3.188, 3.239, -1.841], [4.783, 7.792, -0.92], [4.783, 5.836, -0.92], [4.783, 2.599, -0.92], [4.783, 0.642, -0.92], [1.594, 7.792, -0.92], [1.594, 5.836, -0.92], [1.594, 2.599, -0.92], [1.594, 0.642, -0.92], [1.594, 0.002, 0.92], [1.594, 8.433, 0.92], [1.594, 5.196, 0.92], [1.594, 3.239, 0.92], [4.783, 0.002, 0.92], [4.783, 8.433, 0.92], [4.783, 5.196, 0.92], [4.783, 3.239, 0.92], [6.377, 7.792, 1.841], [6.377, 5.836, 1.841], [6.377, 2.599, 1.841], [6.377, 0.642, 1.841], [3.188, 7.792, 1.841], [3.188, 5.836, 1.841], [3.188, 2.599, 1.841], [3.188, 0.642, 1.841], [3.188, 0.002, 3.682], [3.188, 8.433, 3.682], [3.188, 5.196, 3.682], [3.188, 3.239, 3.682], [6.377, 0.002, 3.682], [6.377, 8.433, 3.682], [6.377, 5.196, 3.682], [6.377, 3.239, 3.682], [1.596, 7.797, 4.596], [1.594, 5.841, 4.604], [1.596, 2.598, 4.593], [1.594, 0.643, 4.599], [4.782, 7.797, 4.596], [4.782, 5.841, 4.604], [4.782, 2.598, 4.593], [4.782, 0.643, 4.598], [1.598, 5.19, 6.408], [4.779, 5.192, 6.408], [4.756, 10.39, 6.412], [1.622, 10.389, 6.412], [1.598, 3.241, 6.456], [4.779, 3.243, 6.456], [1.601, 8.429, 6.462], [4.777, 8.431, 6.462], [6.378, 0.663, 7.291], [6.377, 5.853, 7.336], [3.188, 5.828, 7.355], [3.189, 0.643, 7.357], [0.001, 2.617, 7.368], [3.19, 2.58, 7.373], [6.378, 7.811, 7.366], [3.19, 7.799, 7.399], [0.001, 5.16, 9.087], [3.189, 5.114, 9.106], [0.003, 0.069, 9.069], [0.001, 3.249, 9.245], [3.191, 8.363, 9.277], [0.002, 8.465, 9.231], [3.189, 3.166, 9.28], [3.193, 10.465, 9.393], [4.787, 5.741, 10.19], [1.591, 5.741, 10.19], [4.793, 7.906, 10.281], [1.59, 7.908, 10.281], [1.422, 0.642, 10.316], [4.962, 0.643, 10.319], [1.567, 2.705, 10.485], [4.814, 2.708, 10.485], [0.005, 10.23, 11.688], [6.385, 5.948, 11.73], [3.196, 6.007, 11.727], [4.854, 7.974, 13.016], [1.514, 7.976, 13.016], [4.76, 4.645, 13.525], [4.845, 1.614, 13.305], [1.614, 4.648, 13.528], [1.52, 1.614, 13.311], [3.185, 9.927, 14.36], [6.375, 2.988, 14.964], [6.375, 6.492, 14.89], [3.187, 6.494, 14.892], [6.374, 9.984, 14.772], [3.188, 2.936, 14.947], [4.765, 4.745, 16.599], [4.753, 1.129, 16.5], [4.754, 8.339, 16.252], [1.601, 4.745, 16.599], [1.611, 1.128, 16.5], [1.612, 8.336, 16.253], [3.182, 2.964, 18.113], [3.183, 9.799, 18.001], [3.183, 6.498, 18.2], [6.37, 2.977, 18.109], [6.372, 9.814, 18.085], [6.371, 6.522, 18.106], [4.751, 4.778, 19.722], [4.763, 1.215, 19.594], [4.738, 7.95, 19.949], [1.61, 4.779, 19.722], [1.598, 1.214, 19.593], [1.622, 7.953, 19.947]]}, "structure_relaxed_in_r2scan": {"lattice_angstrom": [[6.377, 0.0, 0.0], [0.0, 10.388, 0.0], [-3.196, 3.058, 36.135]], "species": ["Sc", "Sc", "Sc", "Sc", "Sc", "Sc", "Pd", "Pd", "Pd", "Pd", "Pd", "Pd", "Sc", "Sc", "Sc", "Sc", "Sc", "Ga", "Ga", "N", "N", "N", "N", "Sc", "N", "N", "N", "N", "Ga", "Ga", "Ga", "Ga", "Ga", "Ga", "Ga", "N", "N", "N", "N", "N", "N", "N", "N", "Ga", "Ga", "Ga", "Ga", "Ga", "N", "Ga", "N", "Ga", "N", "Ga", "N", "Ga", "N", "Ga", "N", "Ga", "N", "Ga", "N", "Ga", "N", "Ga", "N", "Ga", "N", "Ga", "N", "Ga", "N", "Ga", "N", "Ga", "N", "Ga", "N", "Ga", "N", "Ga", "N", "Ga", "N", "Ga", "N", "Ga", "N", "Ga", "N", "Ga", "N", "Ga", "N", "Ga", "N", "Ga", "N", "Ga", "N", "Ga", "N", "Ga", "N", "Ga", "N", "Ga", "N", "Ga", "N", "Ga", "Ga", "Ga", "Ga", "N", "N", "N", "N", "N", "N", "N", "N", "Ga", "Ga", "Ga", "Ga", "Ga", "Ga", "Ga", "N", "N", "N", "N", "Sc", "N", "N", "Ga", "Ga", "N", "N", "Sc", "Sc", "Sc", "Sc", "Sc", "Pd", "Pd", "Pd", "Pd", "Pd", "Pd", "Sc", "Sc", "Sc", "Sc", "Sc", "Sc", "Pd", "Pd", "Pd", "Pd", "Pd", "Pd", "Sc", "Sc", "Sc", "Sc", "Sc", "Sc", "Pd", "Pd", "Pd", "Pd", "Pd", "Pd"], "cartesian_positions_angstrom": [[3.193, 3.215, -14.71], [3.192, 6.731, -14.914], [3.193, -0.068, -14.843], [6.38, 6.801, -14.923], [6.381, 0.005, -14.788], [6.381, 3.329, -14.122], [4.785, 8.538, -13.549], [1.599, 8.538, -13.549], [4.684, 1.251, -13.118], [1.702, 1.25, -13.118], [1.655, 5.456, -13.004], [4.727, 5.456, -13.004], [3.189, 3.304, -11.734], [6.38, 7.358, -11.658], [3.191, 7.336, -11.634], [4.77, 10.385, -10.488], [1.608, 10.385, -10.488], [1.606, 5.227, -10.304], [4.773, 5.227, -10.304], [1.759, 3.258, -10.202], [4.619, 3.258, -10.202], [1.594, 8.283, -10.186], [4.783, 8.283, -10.186], [0.001, 2.663, -9.371], [0.0, 0.552, -9.329], [3.189, 0.595, -9.253], [6.378, 5.802, -9.265], [3.189, 5.875, -9.232], [3.189, 2.558, -9.101], [0.0, 7.786, -9.068], [3.188, 7.806, -9.048], [6.377, 10.426, -7.439], [3.189, 10.419, -7.396], [3.189, 5.197, -7.406], [6.377, 5.183, -7.385], [3.189, 3.244, -7.306], [6.377, 3.249, -7.324], [6.377, 8.456, -7.303], [3.189, 8.467, -7.282], [1.596, 5.844, -6.457], [4.782, 5.844, -6.457], [1.586, 0.65, -6.462], [4.791, 0.65, -6.462], [4.798, 2.608, -6.423], [1.579, 2.608, -6.423], [4.785, 7.794, -6.4], [1.592, 7.794, -6.4], [4.785, 0.012, -4.616], [4.784, 8.441, -4.582], [4.782, 5.195, -4.61], [4.782, 3.242, -4.584], [1.592, 0.012, -4.616], [1.593, 8.441, -4.582], [1.594, 5.195, -4.61], [1.595, 3.242, -4.584], [3.188, 7.792, -3.682], [3.188, 5.836, -3.682], [3.188, 2.599, -3.682], [3.188, 0.642, -3.682], [6.377, 7.792, -3.682], [6.377, 5.836, -3.682], [6.377, 2.599, -3.682], [6.377, 0.642, -3.682], [6.377, 0.002, -1.841], [6.377, 8.433, -1.841], [6.377, 5.196, -1.841], [6.377, 3.239, -1.841], [3.188, 0.002, -1.841], [3.188, 8.433, -1.841], [3.188, 5.196, -1.841], [3.188, 3.239, -1.841], [4.783, 7.792, -0.92], [4.783, 5.836, -0.92], [4.783, 2.599, -0.92], [4.783, 0.642, -0.92], [1.594, 7.792, -0.92], [1.594, 5.836, -0.92], [1.594, 2.599, -0.92], [1.594, 0.642, -0.92], [1.594, 0.002, 0.92], [1.594, 8.433, 0.92], [1.594, 5.196, 0.92], [1.594, 3.239, 0.92], [4.783, 0.002, 0.92], [4.783, 8.433, 0.92], [4.783, 5.196, 0.92], [4.783, 3.239, 0.92], [6.377, 7.792, 1.841], [6.377, 5.836, 1.841], [6.377, 2.599, 1.841], [6.377, 0.642, 1.841], [3.188, 7.792, 1.841], [3.188, 5.836, 1.841], [3.188, 2.599, 1.841], [3.188, 0.642, 1.841], [3.188, 0.002, 3.682], [3.188, 8.433, 3.682], [3.188, 5.196, 3.682], [3.188, 3.239, 3.682], [6.377, 0.002, 3.682], [6.377, 8.433, 3.682], [6.377, 5.196, 3.682], [6.377, 3.239, 3.682], [1.596, 7.796, 4.609], [1.595, 5.838, 4.593], [1.595, 2.597, 4.609], [1.595, 0.641, 4.585], [4.781, 7.796, 4.609], [4.782, 5.838, 4.593], [4.782, 2.597, 4.609], [4.781, 0.641, 4.585], [1.597, 5.188, 6.418], [4.779, 5.189, 6.418], [4.758, 10.385, 6.419], [1.619, 10.385, 6.419], [1.599, 3.24, 6.455], [4.778, 3.24, 6.455], [1.601, 8.425, 6.455], [4.776, 8.425, 6.455], [6.377, 0.667, 7.268], [6.377, 5.843, 7.323], [3.188, 5.82, 7.342], [3.188, 0.636, 7.339], [-0.0, 2.614, 7.39], [3.188, 2.572, 7.395], [6.377, 7.801, 7.384], [3.188, 7.79, 7.416], [-0.0, 5.147, 9.1], [3.188, 5.103, 9.117], [-0.0, 0.077, 9.059], [0.0, 3.233, 9.236], [3.188, 8.367, 9.263], [-0.0, 8.468, 9.211], [3.188, 3.146, 9.276], [3.188, 10.476, 9.406], [4.784, 5.732, 10.161], [1.592, 5.732, 10.161], [4.789, 7.953, 10.299], [1.587, 7.953, 10.299], [1.415, 0.657, 10.266], [4.961, 0.657, 10.266], [1.562, 2.7, 10.507], [4.815, 2.7, 10.507], [0.0, 10.225, 11.685], [6.376, 6.02, 11.712], [3.188, 6.038, 11.704], [4.85, 8.002, 12.97], [1.524, 8.001, 12.97], [4.768, 4.712, 13.516], [4.862, 1.665, 13.278], [1.605, 4.712, 13.516], [1.508, 1.666, 13.278], [3.186, 9.987, 14.257], [6.374, 3.018, 14.932], [6.374, 6.56, 14.886], [3.186, 6.509, 14.892], [6.374, 10.07, 14.724], [3.186, 2.958, 14.898], [4.777, 4.756, 16.601], [4.756, 1.167, 16.499], [4.739, 8.433, 16.135], [1.593, 4.756, 16.601], [1.615, 1.167, 16.5], [1.632, 8.433, 16.135], [3.185, 2.99, 18.099], [3.185, 9.783, 17.995], [3.185, 6.563, 18.167], [6.373, 2.996, 18.096], [6.374, 9.782, 18.047], [6.373, 6.577, 18.11], [4.754, 4.785, 19.69], [4.78, 1.249, 19.559], [4.723, 7.887, 20.029], [1.615, 4.786, 19.69], [1.589, 1.249, 19.559], [1.645, 7.887, 20.029]]}}], "notes_on_the_results": {"notes": ["in cell 1 one or more of the contact's atoms have at least four N neighbours, as in their nitride, which the mixed layer's thickness can miss; the barrier is that of this reacted interface", "in cell 1 the two interfaces together hold much more N than the semiconductor's formula gives, as the search could add and remove atoms; a real contact with less N to draw on could have another barrier", "a negative interface energy may mean that the two crystals gain by reacting, or may come from where a free chemical potential was put in its range. The barrier is that of the arrangements found, and another search could give a different one", "the search could add or remove atoms at the chemical potentials given, as if from a reservoir, and the interface energy includes what that gained; had the two crystals been their only source, with pure elements left over, the same cells would give 0.65 J/m², or less if those elements reacted in turn"]}, "run_times": ["structure search with the learned potential PET-MAD (176 atoms): 903 s on 16 vCPUs (AMD EPYC).", "r²SCAN relaxation in our DFT code (176 atoms): 384 s on 16 vCPUs (AMD EPYC).", "r²SCAN single point in our DFT code (176 atoms): 2,118 s on 16 vCPUs (AMD EPYC)."]}